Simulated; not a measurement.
{"formula": "AgFe2Cl8", "space_group": "C2/m", "property": "band gap", "method": {"name": "HSE06, without phonons or spin–orbit coupling", "program": "dft", "known_error": "In our tests on 44 magnetic insulators of 3d metals, HSE06 missed the measured gap, mostly an edge of absorption, by 0.7 eV on average, and was usually too wide."}, "notes": ["Whether the gap is direct is judged in the zone of the magnetic cell, which is twice as large as the crystal's primitive cell and folds its bands.", "HSE06 can hold up moments and open a false gap in a compound that is really a metal, as many with one d electron or a mixed valence are.", "The remaining notes are on the crystal's structure and ground state.", "r²SCAN+U+rVV10 can choose the wrong magnetic order, or give one to a crystal that really has none."], "values": {"band_gap_eV": 1.21, "gap_type": "indirect", "least_direct_gap_eV": 1.24, "sizes_of_the_largest_moments_within_atomic_spheres_μB": {"Fe": 3.87, "Ag": 0.38, "Cl": 0.18}}, "structure": {"cell": {"a": 12.533, "b": 7.483, "c": 6.125, "beta": 99.13}, "sites": [["Ag", "2a", 0, 0, 0], ["Fe", "4i", 0.1816, 0, 0.6367], ["Cl", "4i", 0.1672, 0, 0.2635], ["Cl", "4i", 0.3534, 0, 0.743], ["Cl", "8j", 0.0977, 0.2325, 0.7554]], "relaxed_in": "r²SCAN+U+rVV10 (U = 2.5 eV on Fe)", "starting_structure": "a calculated one from the Alexandria database"}, "ground_state": {"method": "r²SCAN+U+rVV10", "program": "dft", "energy_above_hull_meV_per_atom": 72, "band_gap_eV": 0.4, "magnetic_order": "antiferromagnetic"}, "run_times": {"this_property": ["HSE06 single point with band energies (22 atoms, 18 k-points, bands at 7 k-points, spin-polarised): 57 s on 32 vCPUs (Intel Xeon)."]}}